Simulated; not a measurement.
{"formula": "KTl2InF6", "space_group": "P2_1/c", "property": "electric field gradients and quadrupole couplings", "method": {"name": "r²SCAN", "program": "dft", "known_error": "In our tests on 74 crystals, 83 quadrupole couplings of various elements lay typically 10% from the measured ones, and within 25% four times in five, though small ones can be far off."}, "notes": ["The gradients are for atoms at rest. Vzz is the tensor's principal value of largest size. A coupling is the size of eQVzz/h, for the isotope's tabulated quadrupole moment Q (Stone, IAEA, INDC(NDS)-0833, 2021). A site's number counts its element's sites in the structure's order.", "Spin–orbit coupling is left out, which can move the gradients at and beside Tl and In. In our tests it moved some heavy elements' by next to nothing, and Bi's in Bi₂Se₃ by over half.", "We haven't compared a gradient at Tl with measurement, so the known error doesn't cover it.", "The remaining notes are on the crystal's structure and ground state.", "Without spin–orbit coupling, the gap in r²SCAN of a halide of Tl or Pb is typically about 10% too narrow.", "With spin–orbit coupling a gap in r²SCAN is usually too narrow, so it needn't be nearer the real one than the gap without."], "structure": {"cell": {"a": 6.169, "b": 6.676, "c": 10.979, "beta": 124.14}, "sites": [["K", "2a", 0, 0, 0], ["Tl", "4e", 0.2287, 0.042, 0.7382], ["In", "2d", 0.5, 0, 0.5], ["F", "4e", 0.1989, 0.1691, 0.4827], ["F", "4e", 0.2577, 0.751, 0.4423], ["F", "4e", 0.3503, 0.0522, 0.2787]], "relaxed_in": "r²SCAN", "starting_structure": "a calculated one from the Alexandria database"}, "values": {"sites": {"K": {"Vzz_1e21_V_per_m2": -1.7, "asymmetry": 0.21, "isotope": "39K", "quadrupole_coupling_size_MHz": 2.48, "highest_NQR_line_MHz": 1.25}, "Tl": {"Vzz_1e21_V_per_m2": 3.32, "asymmetry": 0.55}, "In": {"Vzz_1e21_V_per_m2": -1.95, "asymmetry": 0.63, "Vzz_axis": "at 31° to its shortest bond (to F)", "isotope": "115In", "quadrupole_coupling_size_MHz": 36.4, "highest_NQR_line_MHz": 5.86}, "F1": {"Vzz_1e21_V_per_m2": 6.07, "asymmetry": 0.14}, "F2": {"Vzz_1e21_V_per_m2": 6.71, "asymmetry": 0.19}, "F3": {"Vzz_1e21_V_per_m2": 6.15, "asymmetry": 0.22}}}, "ground_state": {"method": "r²SCAN", "program": "dft", "energy_above_hull_meV_per_atom": 0, "magnetic_order": "none"}, "notes_on_the_results": {"notes": ["By Löwdin's projections, In's p orbital along the axis of Vzz holds 0.35 electrons, and the two across it 0.34 each on average. These counts move charge from anions to cations, so they compare only between sites with like neighbours, and to about 0.03 electron. In our tests an imbalance of under 0.2 electron followed the gradient poorly."]}, "run_times": {"this_property": ["r²SCAN single point with electric field gradients (20 atoms, 96 k-points): 12 s on 16 vCPUs (Intel Xeon).", "r²SCAN single point (20 atoms, 96 k-points): 21 s on 16 vCPUs (Intel Xeon).", "Together these used 8.8 vCPU-minutes."]}}